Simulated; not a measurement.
{"title": "Ga in place of Al, by its depth in AlAs(001)-c(4×4)β", "sort": "surface segregation", "process": "epitaxy on AlAs from the vapour, or its doping, pretreatment or contamination", "equation": "Ga (deep) + Al (shallow) → Ga (shallow) + Al (deep)", "surface": "AlAs(001)-c(4×4)β: blocks of three As dimers on a whole layer of As. It is clean.", "series": [{"series": "surface segregation, as the face changes (dopant: Ga; its sublattice: cation sites; crystal: AlAs; cover: none)", "what_changes": "the face", "here": "(001)-c(4×4)β"}, {"series": "surface segregation, as the dopant changes (its sublattice: cation sites; crystal: AlAs; face: (001)-c(4×4)β; cover: none)", "what_changes": "the dopant", "here": "Ga"}], "method": {"slab": "The slab has 14 atomic layers, and was built at the bulk's r²SCAN+rVV10 lattice constants. Its lowest two layers are held, as is the underside's ending of H on three dangling bonds in four. The top's reconstruction and cover were chosen, and weren't tested against others. The dopant was relaxed from the lattice's sites. No other form, such as an interstitial, was searched for. For this record DFT relaxed all but the 28 held atoms of the slab's 122 (Al₄₇GaAs₆₂H₁₂), in a periodic cell of 11.33 by 11.33 Å at 90° (1.28 nm²) that is 32.5 Å high.", "dft": "Plane-wave PAW DFT in our DFT code, with a cutoff of 510 eV (around which the plane waves fade out), a 2×2 mesh of k-points shifted from Γ by 0.5 and 0.5 of a step, Gaussian smearing of 0.02 eV and a dipole correction. Structures were converged on r²SCAN+rVV10's own forces, to 0.03 eV/Å unless a doubt says otherwise, by our optimiser, in which a learned potential only chooses the next point. Each energy is then a single point with a search for lower electronic states, magnetic ones included. The values in HSE06-D3(BJ), rev-vdW-DF2, RPBE and ωB97M-V are such single points on r²SCAN+rVV10's structures, and not those methods' own minima or saddles. RPBE has no dispersion term, so can put a state that dispersion binds, as it does a large adsorbed molecule, far too high.", "search": "Each slab was relaxed by DFT from the built lattice, with no search for rebuilt forms, so a lower form may exist."}, "known_errors": ["This sort of step missed our check against measurements. Against 6 measured segregation enthalpies on Si(001) and Ge(001), r²SCAN+rVV10 was off by 0.29 eV on average (53% of their mean size), and too low in 4. On the same structures the error was 0.30 eV (53%) in HSE06-D3(BJ), 0.26 eV (47%) in rev-vdW-DF2, 0.28 eV (51%) in RPBE. Of 9 differences over 0.3 eV between those cases, r²SCAN+rVV10 had the right sign in 8, and was off by 0.39 eV (72%) on average. The references are all one laboratory's, from growth that may not have reached equilibrium, and no compound was checked.", "On our structures, mostly of non-metals, VASP's single points repeated 133 of r²SCAN+rVV10's barriers to 0.008 eV on average (1% of their mean size), and 159 reaction energies to 0.012 eV (1%). A finer k-mesh moved such values by under 0.01 eV on average (under 1%), and by 0.17 eV at most.", "Segregation energies can depend more on the k-mesh than that average, where the dopant gives a carrier. A dopant can also give its carrier to the surface's own states, and its energy then needn't have levelled off by the deep reference's layer.", "Energies are electronic ones, extrapolated to no smearing, with no zero-point, thermal or entropy terms and no spin–orbit coupling. They hold for this slab and coverage, and the slab's size wasn't varied for this case."], "values": [{"quantity": "segregation energy to the third atomic layer", "definition": "The neutral slab's energy with the Ga atom there, less that with it in the ninth atomic layer, so it's negative where the shallower site is favoured. There is one Ga atom to 128 Å² of the face, so neither state is the dilute bulk's. Where a layer has several such sites, the lowest counts.", "eV": {"r²SCAN+rVV10": -0.1, "HSE06-D3(BJ)": -0.06, "rev-vdW-DF2": -0.08, "RPBE": -0.07, "ωB97M-V": -0.09}, "agreement": "The slab's 4 methods with dispersion agree on the sign, and span 0.04 eV. RPBE, without dispersion, has the same sign as r²SCAN+rVV10."}, {"quantity": "segregation energy to the fifth atomic layer", "definition": "As for the value before, at this site.", "eV": {"r²SCAN+rVV10": -0.01, "HSE06-D3(BJ)": 0.0, "rev-vdW-DF2": -0.01, "RPBE": -0.01, "ωB97M-V": 0.0}, "agreement": "The slab's 4 methods with dispersion span 0.01 eV."}, {"quantity": "segregation energy to the seventh atomic layer", "definition": "As for the value before, at this site.", "eV": {"r²SCAN+rVV10": 0.0, "HSE06-D3(BJ)": 0.0, "rev-vdW-DF2": 0.0, "RPBE": 0.0, "ωB97M-V": 0.0}, "agreement": "The slab's 4 methods with dispersion span 0.00 eV."}], "states": {"about": "All of these are r²SCAN+rVV10's, unless a key names another method. An atom's number is its place in the cell, and a bonded neighbour is any atom within about 1.3 times the sum of the covalent radii, which at a saddle can be a mere contact. Bader's charges are left out where their basins were doubtful, and on a slab with covalent bonds between like atoms, where their signs can mislead. Löwdin's are on another scale, and are too positive by the electrons that their orbitals miss, as their mean shows. A slab's gap and edges are those of the whole thin slab at its k-points, surface states and underside included, so they aren't the material's own. Those points omit Γ, so they can overstate even the slab's gap, and serve only to compare states. The dipole is the whole cell's, and is positive where its positive end is on top.", "each": [{"state": "Ga in the third atomic layer", "formula": "Al₄₇GaAs₆₂H₁₂", "forms_relaxed_by_dft": 3, "bonded_neighbours_Å": {"Ga20": "As26 2.40, As28 2.40, As10 2.42, As12 2.42"}, "loewdin_charges_e": {"Ga20": 0.06, "mean of all atoms": 0.03}, "gap_eV": {"r²SCAN+rVV10": 1.26, "HSE06-D3(BJ)": 1.72}, "band_edges_from_the_vacuum_eV": {"r²SCAN+rVV10": {"highest_filled": -5.37, "lowest_empty": -4.12}, "HSE06-D3(BJ)": {"highest_filled": -5.61, "lowest_empty": -3.89}}, "dipole_e_Å": -0.38, "positions_Å": "As10 7.11 4.34 23.78; As12 9.74 6.96 23.77; Ga20 8.46 5.62 22.22; As26 9.94 4.14 21.06; As28 7.04 7.04 20.91"}, {"state": "Ga in the fifth atomic layer", "formula": "Al₄₇GaAs₆₂H₁₂", "forms_relaxed_by_dft": 3, "bonded_neighbours_Å": {"Ga34": "As26 2.44, As40 2.45, As42 2.45, As24 2.47"}, "loewdin_charges_e": {"Ga34": 0.11, "mean of all atoms": 0.03}, "gap_eV": {"r²SCAN+rVV10": 1.24, "HSE06-D3(BJ)": 1.71}, "band_edges_from_the_vacuum_eV": {"r²SCAN+rVV10": {"highest_filled": -5.36, "lowest_empty": -4.12}, "HSE06-D3(BJ)": {"highest_filled": -5.6, "lowest_empty": -3.89}}, "dipole_e_Å": -0.37, "positions_Å": "As24 7.04 1.37 21.19; As26 9.94 4.14 21.07; Ga34 8.45 2.76 19.72; As40 9.88 1.34 18.33; As42 7.01 4.17 18.32"}, {"state": "Ga in the seventh atomic layer", "formula": "Al₄₇GaAs₆₂H₁₂", "forms_relaxed_by_dft": 3, "bonded_neighbours_Å": {"Ga52": "As60 2.45, As58 2.46, As42 2.46, As44 2.47"}, "loewdin_charges_e": {"Ga52": 0.12, "mean of all atoms": 0.03}, "gap_eV": {"r²SCAN+rVV10": 1.24, "HSE06-D3(BJ)": 1.71}, "band_edges_from_the_vacuum_eV": {"r²SCAN+rVV10": {"highest_filled": -5.37, "lowest_empty": -4.12}, "HSE06-D3(BJ)": {"highest_filled": -5.6, "lowest_empty": -3.89}}, "dipole_e_Å": -0.37, "positions_Å": "As42 7.01 4.17 18.32; As44 9.91 7.07 18.32; Ga52 8.44 5.63 16.95; As58 9.87 4.21 15.52; As60 7.04 7.04 15.51"}, {"state": "Ga in the ninth atomic layer", "formula": "Al₄₇GaAs₆₂H₁₂", "forms_relaxed_by_dft": 3, "bonded_neighbours_Å": {"Ga68": "As57 2.45, As74 2.45, As75 2.46, As60 2.46"}, "loewdin_charges_e": {"Ga68": 0.11, "mean of all atoms": 0.03}, "gap_eV": {"r²SCAN+rVV10": 1.24, "HSE06-D3(BJ)": 1.71}, "band_edges_from_the_vacuum_eV": {"r²SCAN+rVV10": {"highest_filled": -5.36, "lowest_empty": -4.12}, "HSE06-D3(BJ)": {"highest_filled": -5.6, "lowest_empty": -3.89}}, "dipole_e_Å": -0.37, "positions_Å": "As57 4.20 4.21 15.47; As60 7.04 7.04 15.51; Ga68 5.62 5.63 14.07; As74 7.03 4.20 12.68; As75 4.22 7.05 12.64"}]}, "run_times": ["r²SCAN+rVV10 relaxation in our DFT code, with the learned potential PET-MAD choosing the steps, 12 runs (122 atoms): 111 to 442 s each on 16 vCPUs (AMD EPYC, Intel Xeon).", "r²SCAN+rVV10 single point in our DFT code, with a search for lower electronic states, 12 runs (122 atoms): 207 to 463 s each on 16 vCPUs (AMD EPYC, AMD EPYC 9755, Intel Xeon).", "rev-vdW-DF2 single point in our DFT code, with a search for lower electronic states, 4 runs (122 atoms): 277 to 658 s each on 16 vCPUs (Intel Xeon).", "RPBE single point in our DFT code, with a search for lower electronic states, 4 runs (122 atoms): 159 to 457 s each on 16 vCPUs (AMD EPYC, Intel Xeon).", "a run of our DFT code that needed more memory, 5 runs (122 atoms): 548 to 2,425 s each on 16 vCPUs (AMD EPYC, Intel Xeon).", "HSE06-D3(BJ) single point in our DFT code, with a search for lower electronic states, 3 runs (122 atoms): 744 to 1,725 s each on 32 vCPUs (AMD EPYC, Intel Xeon).", "ωB97M-V single point in our DFT code, with a search for lower electronic states, 4 runs (122 atoms): 81 to 85 s each on one H100.", "HSE06-D3(BJ) single point in our DFT code, with a search for lower electronic states (122 atoms): 30 s on one H100."]}